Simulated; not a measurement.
{"formula": "VCuSi2", "space_group": "P4/nmm", "property": "electric field gradients and quadrupole couplings", "method": {"name": "r²SCAN", "program": "dft", "known_error": "In our tests on 74 crystals, 83 quadrupole couplings of various elements lay typically 10% from the measured ones, and within 25% four times in five, though small ones can be far off."}, "notes": ["The gradients are for atoms at rest. Vzz is the tensor's principal value of largest size. A coupling is the size of eQVzz/h, for the isotope's tabulated quadrupole moment Q (Stone, IAEA, INDC(NDS)-0833, 2021). A site's number counts its element's sites in the structure's order."], "caution": "Some of these results are doubtful; see the notes after them.", "values": {"sites": {"V": {"Vzz_1e21_V_per_m2": -2.73, "asymmetry": 0.0, "isotope": "51V", "quadrupole_coupling_size_MHz": 3.43, "highest_NQR_line_MHz": 0.736}, "Cu": {"Vzz_1e21_V_per_m2": 1.87, "asymmetry": 0.0, "Vzz_axis": "along c", "isotope": "63Cu", "quadrupole_coupling_size_MHz": 9.93, "highest_NQR_line_MHz": 4.97}, "Si1": {"Vzz_1e21_V_per_m2": -1.65, "asymmetry": 0.0}, "Si2": {"Vzz_1e21_V_per_m2": 3.63, "asymmetry": 0.0}}}, "structure": {"origin_choice": 2, "cell": {"a": 3.472, "c": 8.308}, "sites": [["V", "2c", 0.25, 0.25, 0.2785], ["Cu", "2a", 0.75, 0.25, 0], ["Si", "2b", 0.75, 0.25, 0.5], ["Si", "2c", 0.25, 0.25, 0.802]], "relaxed_in": "r²SCAN", "starting_structure": "a calculated one from the Open Quantum Materials Database"}, "ground_state": {"method": "r²SCAN", "program": "dft", "energy_above_hull_meV_per_atom": 32, "magnetic_order": "none"}, "notes_on_the_results": {"notes": ["By Löwdin's projections, Cu's d orbitals hold 9.69 electrons, and dxy + dx²−y² − (dxz + dyz)/2 − dz² is +0.03, with z along the axis of Vzz. These counts move charge from anions to cations, so they compare only between sites with like neighbours, and to about 0.03 electron. A positive imbalance makes Vzz more positive, but uneven p orbitals, which aren't counted, often outweigh it.", "At V, Si1 and Si2, a coarser mesh of k-points may change the gradient by up to a quarter, or by 0.04 × 10²¹ V/m² where it is small."]}, "run_times": {"this_property": ["r²SCAN single point with electric field gradients (8 atoms, 3,920 k-points): 11 s on 16 vCPUs (AMD EPYC).", "r²SCAN single point with electric field gradients (8 atoms, 1,960 k-points): 19 s on 4 vCPUs (AMD EPYC).", "r²SCAN single point (8 atoms, 800 k-points): 14 s on 4 vCPUs (AMD EPYC).", "Together these used 5.1 vCPU-minutes."]}}